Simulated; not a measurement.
{"formula": "CsTlSbF5", "space_group": "Cmcm", "property": "relaxed structure and formation energy", "method": {"name": "r²SCAN", "program": "our DFT code", "known_error": "On oxides and halides in our tests, it missed measured formation enthalpies by 0.07 eV per atom and volumes by 1% on average. Its competing phases and elements may have used any of our builds. Put on one zero, their energies agreed within 0.13 meV per atom in nine of ten, but about one magnetic run in fifty ended in another state."}, "notes": ["A learned potential took the relaxation's first steps, and DFT finished it. No distortion of lower symmetry was looked for, except any that an order of spins or orbitals brings, so the crystal may be unstable against one.", "The values with spin–orbit coupling rest on a further run, with no atom moved. All the others leave it out. In our tests on six compounds, our DFT code and VASP differed by 0.01 eV per atom on average in the coupling's effect on the formation energy.", "The hull is built from a list of measured and predicted phases of these elements, in the same method. Most of those were relaxed by a learned potential and then loosely by DFT, which in a few left the potential's cell as it was.", "Without spin–orbit coupling, which lowers free atoms of Tl, Pb, Bi and Po, the cohesive energy is too high.", "A label such as F1 counts that element's sites, in the structure's order.", "The formation energy is relative to bcc Cs, hcp Tl, rhombohedral Sb and F₂ molecules.", "Our list of phases has no other structure of this formula, so none was compared.", "Without spin–orbit coupling, the gap in r²SCAN of a halide of Tl or Pb is typically about 10% too narrow.", "With spin–orbit coupling a gap in r²SCAN is usually too narrow, so it needn't be nearer the real one than the gap without."], "structure": {"cell": {"a": 6.412, "b": 14.179, "c": 7.207}, "sites": [["Cs", "4c", 0, 0.0586, 0.25], ["Tl", "4c", 0, 0.7485, 0.25], ["Sb", "4c", 0, 0.4035, 0.25], ["F", "4c", 0, 0.2657, 0.25], ["F", "16h", 0.2333, 0.3765, 0.0552]], "relaxed_in": "r²SCAN", "before_relaxation": {"source": "a calculated one, made by putting other elements into a structure from the Materials Project or the Crystallography Open Database and relaxing it with the learned potential PET-OMat", "space_group": "Cmcm", "cell": {"a": 6.552, "b": 14.962, "c": 7.322}, "sites": [["Cs", "4c", 0, 0.0654, 0.25], ["Tl", "4c", 0, 0.7572, 0.25], ["Sb", "4c", 0, 0.3998, 0.25], ["F", "4c", 0, 0.2674, 0.25], ["F", "16h", 0.2327, 0.3771, 0.0542]]}}, "values": {"formation_energy_eV_per_atom": -2.527, "energy_above_hull_meV_per_atom": 16, "cohesive_energy_eV_per_atom": 3.74, "band_gap_eV": 4.59, "gap_is_direct": true, "least_direct_gap_eV": 4.59, "density_g_per_cm3": 5.62, "volume_Å3_per_atom": 20.48, "magnetic_order": "none", "formation_energy_with_spin_orbit_eV_per_atom": -2.496, "band_gap_with_spin_orbit_eV": 4.39, "least_direct_gap_with_spin_orbit_eV": 4.39, "dimensions_of_bonding": 3, "is_polar": false, "nearest_neighbours_Å": {"Sb–F": 1.95, "Tl–F": 2.86, "Cs–F": 2.93}, "neighbours": {"Cs": "9 F (4 at 2.93, 1 at 2.94 and 4 at 3.40 Å)", "Tl": "10 F (4 at 2.86, 4 at 3.20 and 2 at 3.22 Å) [2 more F at 3.61 Å]", "Sb": "5 F (1 at 1.95 and 4 at 2.09 Å)", "F1": "1 Sb at 1.95 Å, 1 Cs at 2.94 Å and 2 Tl at 3.22 Å", "F2": "1 Sb at 2.09 Å, 2 Tl at 2.86 and 3.20 Å and 2 Cs at 2.93 and 3.40 Å"}, "shortest_distances_of_other_pairs_Å": {"Tl–Sb": 3.89, "Cs–Sb": 3.89, "Cs–Cs": 3.97}, "lowest_mixture_of_other_formulas": [{"formula": "Cs2SbF5", "space_group": "Cmcm", "share_of_atoms": 0.5, "formation_energy_eV_per_atom": -2.838, "structure_is_from": "the Materials Project"}, {"formula": "Tl2SbF5", "space_group": "Cmcm", "share_of_atoms": 0.5, "formation_energy_eV_per_atom": -2.247, "structure_is_from": "the Materials Project"}], "energy_above_that_mixture_meV_per_atom": 16}, "notes_on_the_results": {"notes": ["Through its 10 F, Tl shares faces with 2 Sb, edges with 4 Tl and 2 Sb, and corners with 2 Tl. Through its 5 F, Sb shares faces with 2 Tl, and edges with 2 Tl. That count leaves out Cs.", "No moments survive from a start with parallel spins.", "The band gap is direct, at Γ."]}, "run_times": {"relaxation_and_ground_state": ["The learned potential PET-MAD, first guess at the structure, which DFT may not use (16 atoms): 11 s on 4 vCPUs (AMD EPYC).", "Our DFT code, r²SCAN single point, 3 runs (16 atoms): from 5 s (3×3×3 k-mesh) to 25 s (36 k-points, spin-polarised) on 4 vCPUs, summing to 41 s.", "Our DFT code, r²SCAN relaxation (16 atoms, 36 k-points, 7 steps): 13 s on 4 vCPUs (AMD EPYC).", "Our DFT code, r²SCAN single point with band energies (16 atoms, 36 k-points, bands at 48 k-points): 7 s on 16 vCPUs (Intel Xeon).", "Our DFT code, r²SCAN single point with band energies (16 atoms, 36 k-points, bands at 4 k-points): 6 s on 4 vCPUs (AMD EPYC).", "Our DFT code, r²SCAN+SOC single point with band energies, 2 runs (16 atoms, 3×3×3 k-mesh): 9 s (with a search for the band edges over many further k-points) and 11 s (bands at 9 k-points) on 16 vCPUs.", "Together these used 12 vCPU-minutes."]}}